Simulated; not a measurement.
{"formula": "Mn3Sn(PO4)6", "space_group": "P1", "property": "refractive index and optical absorption", "method": {"name": "r²SCAN+U by independent particles, moved to HSE06's gap, without excitons, local fields, phonons or spin–orbit coupling", "program": "dft", "known_error": "We have no test on magnets, and in our tests on 54 other crystals with direct gaps over 1.2 eV, it missed the refractive index measured below the gap by 3% on average."}, "notes": ["HSE06 can hold up moments and open a false gap in a compound that is really a metal, as many with one d electron or a mixed valence are.", "The onsets share the error of HSE06's gap. In our tests on 44 magnetic insulators of 3d metals, HSE06 missed the measured gap, mostly an edge of absorption, by 0.7 eV on average, and was usually too wide.", "The remaining notes are on the crystal's structure and ground state.", "In our tests on oxides, the gap in r²SCAN with a U missed measured ones by 0.5 eV on average, and was about as often too wide as too narrow.", "r²SCAN+U can choose the wrong magnetic order, or give one to a crystal that really has none."], "caution": "Some of these results are doubtful; see the notes after them.", "structure": {"cell": {"a": 8.186, "b": 8.209, "c": 8.637, "alpha": 61.69, "beta": 89.78, "gamma": 60.17}, "sites": [["Mn", "1a", 0, 0, 0], ["Mn", "1a", 0.2104, 0.5771, 0.6297], ["Mn", "1a", 0.7126, 0.5916, 0.1074], ["Sn", "1a", 0.4989, 0.0181, 0.4696], ["P", "1a", 0.0954, 0.0884, 0.2974], ["P", "1a", 0.3174, 0.086, 0.8084], ["P", "1a", 0.3973, 0.5181, 0.3007], ["P", "1a", 0.6013, 0.5031, 0.8111], ["P", "1a", 0.8303, 0.7826, 0.3029], ["P", "1a", 0.8965, 0.7923, 0.8056], ["O", "1a", 0.1029, 0.6683, 0.7877], ["O", "1a", 0.1143, 0.0637, 0.1301], ["O", "1a", 0.153, 0.8699, 0.4726], ["O", "1a", 0.1675, 0.0215, 0.8473], ["O", "1a", 0.2028, 0.6994, 0.1389], ["O", "1a", 0.2309, 0.159, 0.3113], ["O", "1a", 0.2428, 0.3028, 0.7987], ["O", "1a", 0.3436, 0.1123, 0.6269], ["O", "1a", 0.3598, 0.4884, 0.4823], ["O", "1a", 0.4576, 0.4433, 0.7906], ["O", "1a", 0.4734, 0.3078, 0.3015], ["O", "1a", 0.5145, 0.9014, 0.9676], ["O", "1a", 0.5445, 0.5865, 0.2649], ["O", "1a", 0.5571, 0.7098, 0.635], ["O", "1a", 0.5862, 0.5348, 0.9747], ["O", "1a", 0.621, 0.9047, 0.3116], ["O", "1a", 0.7434, 0.9385, 0.6187], ["O", "1a", 0.8132, 0.312, 0.8502], ["O", "1a", 0.8517, 0.9686, 0.1577], ["O", "1a", 0.8601, 0.6175, 0.2503], ["O", "1a", 0.8662, 0.6127, 0.9488], ["O", "1a", 0.8772, 0.9498, 0.8627], ["O", "1a", 0.881, 0.2727, 0.2607], ["O", "1a", 0.9814, 0.6493, 0.4914]], "relaxed_in": "r²SCAN+U (U = 1.7 eV on Mn)", "starting_structure": "a calculated one from the Alexandria database"}, "values": {"refractive_index_at_long_wavelengths": 2.85, "electronic_permittivity": 8.13, "refractive_index_at_589_nm": 2.13, "refractive_index_at_589_nm_by_polarisation": {"at 56° from b": 1.46, "at 25° from c": 2.27, "at 17° from a": 2.51}, "birefringence_at_long_wavelengths": 0.593, "birefringence_at_589_nm": 1.048, "abbe_number": null, "onset_of_direct_absorption_at_1_per_μm_eV": 0.79, "onset_above_band_gap_eV": 0.02, "onset_of_direct_absorption_at_10_per_μm_eV": 0.84, "direct_absorption_at_589_nm_per_μm": 7.7, "efficiency_of_an_ideal_solar_cell_0.5_μm_thick_by_direct_absorption_percent": 24.7}, "ground_state": {"method": "r²SCAN+U", "program": "dft", "energy_above_hull_meV_per_atom": 87, "magnetic_order": "antiferromagnetic", "kind_of_order_is_decided_in_this_method": false}, "notes_on_the_results": {"notes": ["Every transition is moved up by 0.61 eV, which makes the least direct gap 0.79 eV, as in HSE06. The band gap in HSE06 is 0.77 eV, and without phonons nothing is absorbed between the two.", "The transition across r²SCAN+U's least direct gap is forbidden or nearly so: its Kane energy 2|p|²/m is under 0.01 eV. No transition at that point up to 3.0 eV higher has a mean Kane energy of 1 eV. But absorption is strong just above that gap, so the transition across the least direct gap doesn't describe the edge.", "Up to 8 eV, the mean ε₂, smoothed by 0.1 eV, has 5 peaks, of which the lowest in energy and the most prominent are 13 at 1.0 eV, 1.9 at 2.2 eV, 2.9 at 3.4 eV and 3.2 at 4.3 eV.", "Light of 589 nm lies above the direct gap, so the index there is the real part of a complex one, which we haven't tested and which can change fast with the wavelength. The mean index rises by 0.1531 from 656 to 486 nm, for an Abbe number of 7.4, which doesn't count, since the crystal absorbs at or near those wavelengths.", "Sunlight (AM1.5G) offers 56.3 mA/cm² above the band gap of 0.77 eV, of which a film 500 nm thick on a mirror, with no reflection at its front, absorbs 54.8. With only the radiative loss of a perfect absorber with that gap, a film's efficiency would be 24.7%. That is as uncertain as the absorption near the edge.", "The shift exceeds the gap that it corrects, so the strength of the absorption near the edge is uncertain. Where that absorption is strong, the index is uncertain too, even at long wavelengths. In a magnet one shift for all transitions is crude, and those within an ion's own shell, which colour many such crystals, are missing.", "The remaining notes are on the crystal's structure and ground state.", "The crystal's relaxation began in space group R3 with 34 atoms in the primitive cell, and didn't keep that symmetry.", "The magnetic order is undecided, since the lowest states are too close to rank with confidence.", "Against the structure on which the magnetic orders were first compared, the lowest one's relaxation shifts atoms by up to 0.20 Å.", "The magnetic order is in doubt, since the runs that ranked the orders may have filled the orbitals differently.", "The ground state's band edges weren't searched for again with spin–orbit coupling, so its gap with that may be too wide."]}, "run_times": {"this_property": ["HSE06 single point with band energies, 3 runs (68 atoms, 8 k-points, spin-polarised): from 3.0 min (bands at 6 k-points) to 3.1 min (bands at 7 k-points) on 32 vCPUs (AMD EPYC), summing to 9.3 min.", "PBEsol+U single point, 6 runs (68 atoms, 4 k-points, spin-polarised): 10 to 17 s each on 16 vCPUs (AMD EPYC), summing to 74 s.", "PBEsol+U search for the lowest filling of the orbitals (68 atoms, 4 k-points, spin-polarised, light settings): 68 s on 16 vCPUs (AMD EPYC).", "r²SCAN+U single point with independent-particle optics (68 atoms, 108 k-points, 450 bands, k·p interpolation between the k-points, spin-polarised): 9.1 min on 32 vCPUs (AMD EPYC).", "r²SCAN+U single point with independent-particle optics (68 atoms, 108 k-points, 1 k-point for the optics, 106 empty bands, spin-polarised): 6.0 min on 32 vCPUs (AMD EPYC).", "Together these used 14 vCPU-hours."]}}